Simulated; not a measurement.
{"formula": "SnGe4O9", "space_group": "C2", "property": "Raman spectrum", "method": {"name": "harmonic modes at Γ, from force constants, Born charges and Raman tensors by perturbation theory in r²SCAN, with Placzek's formula for a powder's areas at 532 nm and 300 K, off resonance", "program": "The DFT code, with our own scripts for the modes, their symmetries and their areas", "known_error": "In our tests on 40 insulators, half of 110 measured Raman lines were met within 1.4%, and nine in ten within 7%; the line of largest area was the one that is measured strongest in 8 of 10 crystals (whose spectra we took from memory), and no efficiency was set against a measured one."}, "notes": ["Strongest means of largest area. Widths aren't calculated, and a narrow line may stand taller.", "Only a few kinds of bond are examined in naming a mode's motion, so it may also stretch others.", "Stability away from Γ wasn't calculated.", "The values leave out spin–orbit coupling.", "The remaining notes are on the crystal's structure and ground state.", "The gap in r²SCAN is typically 20 to 30% too narrow, by our tests."], "caution": "Some of these results are doubtful; see the notes after them.", "structure": {"cell": {"a": 7.385, "b": 11.504, "c": 4.645, "beta": 114.76}, "sites": [["Sn", "2a", 0, 0, 0], ["Ge", "2a", 0, 0.708, 0], ["Ge", "2b", 0, 0.5318, 0.5], ["Ge", "4c", 0.2198, 0.3108, 0.3185], ["O", "2a", 0, 0.2709, 0], ["O", "4c", 0.1059, 0.8385, 0.8445], ["O", "4c", 0.1307, 0.5981, 0.8642], ["O", "4c", 0.1983, 0.4434, 0.4966], ["O", "4c", 0.22, 0.7045, 0.3933]], "relaxed_in": "r²SCAN", "starting_structure": "a calculated one from the Open Quantum Materials Database"}, "values": {"lines_allowed_by_symmetry": 39, "strongest_line_cm-1": 551, "strongest_line_percent_of_area": 24, "strongest_line_efficiency_1e-9_per_cm_per_sr": 160, "total_efficiency_1e-9_per_cm_per_sr": 650, "lines": [{"frequency_cm-1": 47, "symmetry": "B", "area_percent_of_strongest": null, "kinetic_energy_and_motion": "Sn 70%, Ge 19%"}, {"frequency_cm-1": 83, "symmetry": "B", "area_percent_of_strongest": 27, "kinetic_energy_and_motion": "Sn 73%, Ge 18%"}, {"frequency_cm-1": 127, "symmetry": "B", "area_percent_of_strongest": 12, "kinetic_energy_and_motion": "O 72%, Ge 27%"}, {"frequency_cm-1": 130, "symmetry": "A", "area_percent_of_strongest": 73, "kinetic_energy_and_motion": "Sn 69%, Ge 25%"}, {"frequency_cm-1": 142, "symmetry": "B", "area_percent_of_strongest": 2, "kinetic_energy_and_motion": "O 68%, Ge 27%"}, {"frequency_cm-1": 155, "symmetry": "A", "area_percent_of_strongest": 21, "kinetic_energy_and_motion": "O 65%, Ge 35%"}, {"frequency_cm-1": 165, "symmetry": "A", "area_percent_of_strongest": 5, "kinetic_energy_and_motion": "O 73%, Ge 25%"}, {"frequency_cm-1": 171, "symmetry": "B", "area_percent_of_strongest": 2, "kinetic_energy_and_motion": "Ge 68%, O 32%"}, {"frequency_cm-1": 199, "symmetry": "B", "area_percent_of_strongest": 3, "kinetic_energy_and_motion": "O 75%, Ge 22%"}, {"frequency_cm-1": 209, "symmetry": "A", "area_percent_of_strongest": 9, "kinetic_energy_and_motion": "Ge 50%, O 48%"}, {"frequency_cm-1": 221, "symmetry": "B", "area_percent_of_strongest": 2, "kinetic_energy_and_motion": "Ge 54%, O 45%"}, {"frequency_cm-1": 233, "symmetry": "B", "area_percent_of_strongest": 2, "kinetic_energy_and_motion": "Ge 66%, O 33%"}, {"frequency_cm-1": 253, "symmetry": "B", "area_percent_of_strongest": 2, "kinetic_energy_and_motion": "O 75%, Ge 25%"}, {"frequency_cm-1": 262, "symmetry": "A", "area_percent_of_strongest": 14, "kinetic_energy_and_motion": "O 50%, Ge 47%"}, {"frequency_cm-1": 275, "symmetry": "A", "area_percent_of_strongest": 2, "kinetic_energy_and_motion": "Ge 56%, O 44%"}, {"frequency_cm-1": 311, "symmetry": "B", "area_percent_of_strongest": 1, "kinetic_energy_and_motion": "Ge 57%, O 42%"}, {"frequency_cm-1": 319, "symmetry": "A", "area_percent_of_strongest": "<1", "kinetic_energy_and_motion": "O 68%, Ge 32%"}, {"frequency_cm-1": 328, "symmetry": "B", "area_percent_of_strongest": 4, "kinetic_energy_and_motion": "O 65%, Ge 35%"}, {"frequency_cm-1": 343, "symmetry": "A", "area_percent_of_strongest": 2, "kinetic_energy_and_motion": "O 72%, Ge 28%"}, {"frequency_cm-1": 358, "symmetry": "B", "area_percent_of_strongest": 1, "kinetic_energy_and_motion": "O 64%, Ge 36%"}, {"frequency_cm-1": 393, "symmetry": "A", "area_percent_of_strongest": 3, "kinetic_energy_and_motion": "O 74%, Ge 26%"}, {"frequency_cm-1": 407, "symmetry": "B", "area_percent_of_strongest": 5, "kinetic_energy_and_motion": "O 83%, Ge 17%"}, {"frequency_cm-1": 415, "symmetry": "A", "area_percent_of_strongest": 13, "kinetic_energy_and_motion": "O 54%, Ge 46%"}, {"frequency_cm-1": 440, "symmetry": "B", "area_percent_of_strongest": 6, "kinetic_energy_and_motion": "O 77%, Ge 22%"}, {"frequency_cm-1": 441, "symmetry": "A", "area_percent_of_strongest": 41, "kinetic_energy_and_motion": "O 95%"}, {"frequency_cm-1": 488, "symmetry": "A", "area_percent_of_strongest": 7, "kinetic_energy_and_motion": "O 95%"}, {"frequency_cm-1": 502, "symmetry": "A", "area_percent_of_strongest": 2, "kinetic_energy_and_motion": "O 65%, Ge 35%"}, {"frequency_cm-1": 517, "symmetry": "B", "area_percent_of_strongest": 5, "kinetic_energy_and_motion": "O 81%, Ge 19%; stretches Ge–O"}, {"frequency_cm-1": 542, "symmetry": "B", "area_percent_of_strongest": 9, "kinetic_energy_and_motion": "O 69%, Ge 30%; stretches Ge–O"}, {"frequency_cm-1": 551, "symmetry": "A", "area_percent_of_strongest": 100, "kinetic_energy_and_motion": "O 97%"}, {"frequency_cm-1": 674, "symmetry": "B", "area_percent_of_strongest": 1, "kinetic_energy_and_motion": "O 88%; stretches Ge–O"}, {"frequency_cm-1": 741, "symmetry": "A", "area_percent_of_strongest": "<1", "kinetic_energy_and_motion": "O 89%; stretches Ge–O"}, {"frequency_cm-1": 763, "symmetry": "A", "area_percent_of_strongest": 7, "kinetic_energy_and_motion": "O 91%; stretches Ge–O"}, {"frequency_cm-1": 777, "symmetry": "B", "area_percent_of_strongest": "<1", "kinetic_energy_and_motion": "O 84%, Ge 16%; stretches Ge–O"}, {"frequency_cm-1": 814, "symmetry": "B", "area_percent_of_strongest": 2, "kinetic_energy_and_motion": "O 90%; stretches Ge–O"}, {"frequency_cm-1": 841, "symmetry": "B", "area_percent_of_strongest": 2, "kinetic_energy_and_motion": "O 89%; stretches Ge–O"}, {"frequency_cm-1": 858, "symmetry": "A", "area_percent_of_strongest": 22, "kinetic_energy_and_motion": "O 93%; stretches Ge–O"}, {"frequency_cm-1": 874, "symmetry": "A", "area_percent_of_strongest": "<1", "kinetic_energy_and_motion": "O 96%; stretches Ge–O"}, {"frequency_cm-1": 956, "symmetry": "B", "area_percent_of_strongest": "<1", "kinetic_energy_and_motion": "O 94%; stretches Ge–O"}], "optical_modes_by_where_symmetry_allows_them": {"Raman and infrared": "18A + 21B"}, "mean_electronic_permittivity": 3.73}, "ground_state": {"method": "r²SCAN", "program": "dft", "energy_above_hull_meV_per_atom": 73, "magnetic_order": "none"}, "notes_on_the_results": {"notes": ["Its lines under 50 cm⁻¹ aren't counted among the strongest, in the shares or in the efficiencies. They lie close to the laser's own line, and their areas go nearly as the inverse square of an unsure frequency. As calculated, and in percent of the strongest line above 50 cm⁻¹, the area is 136 at 47 cm⁻¹.", "The line at 130 cm⁻¹ is 73% as strong as the strongest, so the calculation's error could make them change places.", "In the vibration at 551 cm⁻¹, with the largest move of an atom taken as 0.1 Å, the first-order changes of length include 0.00 to +0.07 Å for Ge–O (1.73 to 1.96 Å long, and changing most at 1.85) and −0.05 to −0.02 Å for Sn–O (2.25 to 2.55 Å long, and changing most at 2.25).", "Polar modes are given at their transverse frequencies, with only the Raman area that is scattered within about 15 cm⁻¹ of those. Their longitudinal and oblique waves scatter at other frequencies, up to 988 cm⁻¹, and are left out of the lines, the total and the shares.", "The remaining notes are on the crystal's structure and ground state.", "In a separate calculation of its elastic constants at 0 K, a strain lowered the structure's energy, so it came out mechanically unstable. These values are for it undistorted."]}, "run_times": {"this_property": ["r²SCAN DFPT Γ-point phonons, permittivity and Born charges with their ground state (14 atoms, 54 k-points, further k-points of its own for the field's response): 28 s on 16 vCPUs (AMD EPYC).", "r²SCAN DFPT Raman tensors and χ⁽²⁾ with their ground state (14 atoms, 36 k-points, further k-points of its own for the field's response): 67 s on 16 vCPUs (AMD EPYC).", "Together these used 25 vCPU-minutes."]}}